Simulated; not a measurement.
{"material": "amorphous SiO₂/largely crystalline HfO₂ with an oxide layer of 75% Po and 25% Ga", "family": "dipole layers between amorphous silica and largely crystalline hafnia", "design": {"dopant": "Po", "codopant": "Ga", "share": 25}, "added_cations_1e14_per_cm2": {"Ga": 1.81, "Po": 5.44}, "method": "Learned potentials made this structure. NEP89 quenched the two films, and PET-MAD relaxed them, and then, with every mass set to 25 u, melted the middle of the stack at 5000 K, held it at 3200 K for 4.5 ps, cooled it to 1400 K in 9 ps and then to 100 K, and relaxed it. r²SCAN at 500 eV (PAW, Γ point, dipole correction) then relaxed it for up to 12 steps, towards 0.12 eV/Å. Atoms tagged 0 stayed where the potentials put them, and those tagged 2 moved as one body. The undoped stacks' and crystalline oxides' values were calculated beforehand in the DFT code, with the same PAW files. A threshold shift is the vacuum step of a blank, which is the same stack with a layer of HfO₂, less this stack's.", "check_against_measurements": "This method missed its check: for six elements, differences between mean shifts were 0.32 V off, where 0.25 was allowed and predicting no change gives 0.44. That supports a large change's direction, and not its size. The other quantities are unchecked. No measured shift was compared for Ga. No measured shift was compared for Po.", "limits": "There is no silicon channel, gate metal or fixed charge, and the layer was put at the interface by hand. The potentials have no explicit long-range electrostatics. PET-MAD's energies favour large dipoles more than r²SCAN's do, so it probably exaggerates differences between layers. The slab's free faces can set its gap. The melt's height is fixed by an assumed volume for each oxide, which the added thickness mostly repeats.", "note": "This is one small glass. Its step scatters from glass to glass by 0.6 to 1.2 V, depending on the layer, so only the mean of many is a prediction. A state's shares are as the DFT code divides it among the atoms, and another division would give other shares.", "zero_of_the_shifts": "The blank only adds HfO₂ to HfO₂, which should shift nothing, yet its vacuum step lies 0.26 ± 0.05 V from that of the stack with no layer, for an unknown cause. So the zero of these shifts is unsure by about that much, and those from the blank were mostly more negative than the measured ones.", "threshold_shift_of_all_cells_V": {"mean": -0.705, "standard_error": 0.066, "cells": 123, "mean_from_the_stack_with_no_layer": -0.446}, "r2SCAN": {"vacuum_step_hafnia_less_silica_eV": -1.281, "slab_gap_eV": 2.452, "highest_filled_state_shares": {"O": 0.84, "Si": 0.03, "Hf": 0.0, "Po": 0.13, "Ga": 0.0}, "lowest_empty_state_shares": {"O": 0.47, "Si": 0.0, "Hf": 0.04, "Po": 0.48, "Ga": 0.01}, "threshold_shift_V": -0.289, "largest_force_left_eV_per_angstrom": 0.095, "dopants": {"Ga": {"effective_coordination_number": 4.36, "oxygen_bond_angstrom": 1.892, "share_of_its_oxygens_on_Si": 0.22, "share_of_its_oxygens_on_Hf": 0.78}, "Po": {"effective_coordination_number": 3.87, "oxygen_bond_angstrom": 2.11, "share_of_its_oxygens_on_Si": 0.45, "share_of_its_oxygens_on_Hf": 0.3}}, "Si_O_Si_bridges": 41, "oxygens_on_one_Si": 14, "O_O_bonds": 0}, "structure_from_the_learned_potentials": {"cell_angstrom": [10.5, 10.5, 29.0], "elements": "O Si Si O O Si Si O O Si O O O O O O Si Si O O O O O Si O O O O O Si O O Si Si Si O O O O O Si O Si O O Si O Si O O O O O O Si Si Si O Si O Si O O O O O Si Si Si O O O O O O O Hf O O Hf Hf O Hf O Hf O O Hf O O O Hf O O Hf O Hf O O Hf O O O O Hf O O O Hf Hf O O O Hf O Hf O Hf O O O Hf O Hf O Hf O O O Hf O O Hf O O Hf O Hf O O O Hf O O Po O O Ga Po Po O O O O O Ga O O O O O O O O Po Po Po", "tags": "01110110100100100000110011110000010110001101001101000110001101001101100012212112121121211212222111121122221221122221211121122112121112212211212211111111111111111111111", "positions_angstrom": [[3.617, 1.126, 7.283], [8.574, 2.76, 11.149], [5.995, 9.081, 10.235], [6.03, 0.2, 10.33], [2.63, 7.328, 5.456], [5.055, 4.25, 16.682], [2.962, 1.486, 11.351], [6.095, 4.151, 5.693], [6.89, 6.743, 13.016], [1.507, 3.139, 6.079], [9.418, 0.23, 5.91], [1.878, 8.47, 9.796], [2.141, 4.634, 5.84], [0.182, 6.115, 5.902], [5.977, 2.818, 10.036], [10.441, 2.784, 5.747], [6.279, 2.517, 5.883], [1.749, 6.162, 6.232], [7.219, 9.412, 6.762], [8.988, 1.961, 7.833], [2.3, 0.009, 11.525], [7.204, 2.17, 12.0], [2.459, 2.173, 5.182], [8.832, 9.543, 6.863], [4.504, 1.591, 11.935], [4.647, 8.418, 10.878], [8.72, 6.416, 11.014], [10.47, 9.304, 11.44], [9.32, 8.074, 6.466], [2.61, 7.685, 8.552], [4.846, 8.746, 6.223], [6.202, 2.205, 7.482], [6.778, 5.261, 6.684], [7.26, 6.943, 11.465], [9.443, 6.507, 6.838], [8.898, 1.414, 10.309], [3.707, 5.959, 11.516], [1.699, 2.822, 7.674], [9.465, 6.393, 8.47], [7.808, 2.2, 5.432], [0.472, 2.448, 15.72], [6.098, 6.262, 10.519], [3.26, 8.761, 5.999], [0.423, 5.065, 10.427], [5.09, 1.649, 5.167], [9.194, 1.832, 6.208], [3.049, 1.679, 9.778], [1.178, 9.782, 10.49], [9.324, 9.931, 8.361], [1.483, 8.702, 14.87], [3.969, 6.852, 8.865], [2.619, 8.9, 7.477], [6.53, 4.688, 8.183], [0.673, 0.522, 9.489], [5.923, 1.626, 11.092], [3.077, 2.262, 8.31], [6.088, 8.315, 7.129], [6.265, 6.781, 6.639], [9.421, 5.47, 9.905], [1.998, 2.582, 12.048], [3.602, 1.123, 5.652], [6.235, 4.05, 17.825], [8.343, 5.433, 6.339], [1.749, 6.509, 7.84], [7.26, 8.555, 11.097], [0.426, 3.832, 14.73], [5.746, 3.326, 8.56], [9.637, 0.891, 8.978], [4.546, 6.802, 10.441], [5.972, 8.356, 8.762], [3.092, 10.142, 5.149], [4.138, 3.494, 8.41], [1.467, 0.954, 18.245], [0.316, 7.992, 21.827], [0.365, 9.744, 23.782], [7.071, 1.035, 18.269], [1.731, 9.742, 22.307], [3.789, 4.453, 17.762], [0.659, 1.103, 14.889], [6.979, 2.735, 22.326], [0.092, 8.037, 19.685], [5.568, 0.99, 21.837], [8.06, 2.819, 17.686], [9.376, 8.43, 14.446], [9.571, 4.486, 23.418], [4.777, 8.247, 14.45], [8.423, 9.74, 23.847], [10.284, 4.39, 19.713], [4.009, 1.166, 18.274], [8.091, 4.485, 22.039], [6.688, 2.789, 20.223], [6.979, 6.236, 22.325], [3.166, 9.74, 23.842], [8.425, 6.239, 23.847], [1.73, 2.741, 22.304], [6.68, 7.786, 18.321], [5.25, 7.923, 19.732], [6.742, 9.706, 20.129], [5.165, 5.554, 15.772], [6.983, 9.737, 22.321], [5.657, 0.356, 14.408], [1.41, 2.669, 20.21], [5.609, 2.735, 23.798], [5.564, 4.485, 21.839], [1.729, 6.242, 22.307], [2.845, 7.992, 22.023], [9.457, 9.889, 19.442], [8.094, 7.987, 22.034], [9.569, 7.988, 23.417], [5.412, 4.389, 19.757], [4.218, 6.058, 19.837], [5.565, 7.981, 21.839], [8.424, 2.735, 23.851], [9.572, 0.989, 23.416], [5.61, 6.234, 23.798], [2.614, 2.708, 18.499], [0.314, 4.491, 21.826], [2.92, 9.879, 18.405], [1.949, 2.913, 16.426], [9.528, 6.304, 20.095], [0.367, 2.741, 23.783], [0.163, 0.983, 19.75], [7.639, 9.684, 16.324], [4.312, 4.489, 23.42], [5.609, 9.738, 23.788], [2.679, 6.243, 18.475], [1.58, 6.595, 20.118], [2.848, 0.99, 22.021], [4.305, 9.797, 19.889], [4.313, 7.988, 23.42], [3.772, 7.949, 18.31], [5.688, 3.967, 13.351], [7.789, 9.508, 18.299], [2.844, 4.494, 22.023], [0.365, 6.239, 23.784], [5.503, 1.081, 19.68], [0.319, 0.995, 21.825], [4.314, 0.988, 23.418], [2.854, 4.776, 13.878], [8.726, 4.73, 18.281], [8.096, 0.988, 22.031], [6.169, 2.388, 14.464], [3.167, 2.741, 23.834], [3.167, 6.242, 23.839], [0.386, 7.553, 16.104], [9.187, 7.803, 18.055], [4.809, 2.912, 15.809], [8.065, 6.404, 18.838], [0.905, 4.254, 12.382], [7.186, 9.166, 14.447], [1.292, 8.154, 17.921], [1.343, 4.538, 18.534], [8.572, 4.025, 10.092], [9.685, 3.062, 12.3], [1.477, 9.677, 20.152], [2.068, 4.525, 15.478], [3.478, 9.892, 16.491], [9.399, 2.535, 19.461], [6.744, 6.102, 20.186], [1.97, 6.125, 16.392], [7.516, 2.791, 15.741], [9.845, 2.416, 16.851], [4.119, 2.894, 19.946], [8.35, 0.183, 13.604], [10.339, 10.038, 13.514], [3.632, 9.828, 14.557], [4.789, 5.769, 13.59]]}, "structure_after_r2SCAN": {"cell_angstrom": [10.5, 10.5, 29.0], "elements": "O Si Si O O Si Si O O Si O O O O O O Si Si O O O O O Si O O O O O Si O O Si Si Si O O O O O Si O Si O O Si O Si O O O O O O Si Si Si O Si O Si O O O O O Si Si Si O O O O O O O Hf O O Hf Hf O Hf O Hf O O Hf O O O Hf O O Hf O Hf O O Hf O O O O Hf O O O Hf Hf O O O Hf O Hf O Hf O O O Hf O Hf O Hf O O O Hf O O Hf O O Hf O Hf O O O Hf O O Po O O Ga Po Po O O O O O Ga O O O O O O O O Po Po Po", "tags": "01110110100100100000110011110000010110001101001101000110001101001101100012212112121121211212222111121122221221122221211121122112121112212211212211111111111111111111111", "positions_angstrom": [[3.617, 1.126, 7.283], [8.599, 2.775, 11.13], [6.016, 9.082, 10.226], [6.055, 0.201, 10.324], [2.63, 7.328, 5.456], [5.192, 4.336, 16.464], [2.965, 1.484, 11.326], [6.095, 4.151, 5.693], [6.953, 6.769, 13.001], [1.507, 3.139, 6.079], [9.418, 0.23, 5.91], [1.89, 8.467, 9.799], [2.141, 4.634, 5.84], [0.182, 6.115, 5.902], [5.979, 2.82, 10.034], [10.441, 2.784, 5.747], [6.279, 2.517, 5.883], [1.749, 6.162, 6.232], [7.219, 9.412, 6.762], [8.988, 1.961, 7.833], [2.286, 0.013, 11.522], [7.216, 2.184, 11.978], [2.459, 2.173, 5.182], [8.832, 9.543, 6.863], [4.509, 1.567, 11.914], [4.675, 8.419, 10.88], [8.761, 6.408, 11.014], [10.47, 9.303, 11.41], [9.32, 8.074, 6.466], [2.61, 7.685, 8.552], [4.846, 8.746, 6.223], [6.202, 2.205, 7.482], [6.778, 5.261, 6.684], [7.305, 6.948, 11.452], [9.443, 6.507, 6.838], [8.917, 1.414, 10.309], [3.71, 5.95, 11.454], [1.699, 2.822, 7.674], [9.465, 6.393, 8.47], [7.808, 2.2, 5.432], [0.574, 2.508, 15.595], [6.123, 6.278, 10.52], [3.26, 8.761, 5.999], [0.444, 5.051, 10.4], [5.09, 1.649, 5.167], [9.194, 1.832, 6.208], [3.071, 1.636, 9.755], [1.18, 9.777, 10.471], [9.324, 9.931, 8.361], [1.642, 8.804, 14.577], [3.969, 6.852, 8.865], [2.619, 8.9, 7.477], [6.53, 4.688, 8.183], [0.685, 0.524, 9.472], [5.929, 1.625, 11.078], [3.077, 2.262, 8.31], [6.088, 8.315, 7.129], [6.265, 6.781, 6.639], [9.454, 5.467, 9.892], [2.019, 2.601, 11.993], [3.602, 1.123, 5.652], [6.35, 4.155, 17.621], [8.343, 5.433, 6.339], [1.749, 6.509, 7.84], [7.292, 8.562, 11.078], [0.497, 3.901, 14.622], [5.746, 3.326, 8.56], [9.644, 0.892, 8.97], [4.562, 6.804, 10.42], [5.972, 8.356, 8.762], [3.092, 10.142, 5.149], [4.138, 3.494, 8.41], [1.613, 1.09, 18.046], [0.486, 8.139, 21.609], [0.535, 9.89, 23.564], [7.208, 1.164, 18.083], [1.901, 9.889, 22.089], [3.872, 4.558, 17.457], [0.735, 1.157, 14.767], [7.15, 2.882, 22.108], [0.255, 8.191, 19.467], [5.738, 1.137, 21.619], [8.182, 2.951, 17.54], [9.505, 8.64, 14.399], [9.741, 4.633, 23.2], [4.81, 8.375, 14.217], [8.593, 9.886, 23.629], [10.438, 4.537, 19.517], [4.158, 1.294, 18.067], [8.261, 4.632, 21.821], [6.876, 2.931, 19.994], [7.15, 6.383, 22.107], [3.336, 9.887, 23.623], [8.595, 6.386, 23.629], [1.9, 2.888, 22.086], [6.817, 7.932, 18.107], [5.394, 8.057, 19.515], [6.899, 9.834, 19.916], [5.353, 5.66, 15.585], [7.153, 9.884, 22.103], [5.748, 0.45, 14.268], [1.569, 2.816, 19.993], [5.78, 2.882, 23.58], [5.734, 4.632, 21.621], [1.899, 6.389, 22.089], [3.016, 8.139, 21.805], [9.623, 10.034, 19.209], [8.264, 8.134, 21.816], [9.74, 8.135, 23.199], [5.609, 4.525, 19.568], [4.387, 6.164, 19.576], [5.735, 8.128, 21.62], [8.594, 2.882, 23.633], [9.742, 1.136, 23.198], [5.78, 6.381, 23.58], [2.769, 2.828, 18.3], [0.484, 4.638, 21.608], [3.052, 10.012, 18.205], [2.056, 2.974, 16.259], [9.694, 6.458, 19.876], [0.537, 2.888, 23.565], [0.309, 1.133, 19.544], [7.67, 9.833, 16.146], [4.483, 4.636, 23.201], [5.779, 9.885, 23.57], [2.846, 6.359, 18.248], [1.754, 6.762, 19.867], [3.018, 1.136, 21.803], [4.463, 9.927, 19.674], [4.483, 8.135, 23.201], [3.898, 8.082, 18.106], [5.809, 4.059, 13.203], [7.932, 9.651, 18.111], [3.014, 4.641, 21.805], [0.536, 6.386, 23.566], [5.644, 1.216, 19.47], [0.489, 1.142, 21.607], [4.484, 1.135, 23.2], [2.921, 4.824, 13.775], [8.866, 4.864, 18.082], [8.266, 1.135, 21.813], [6.356, 2.468, 14.28], [3.337, 2.888, 23.616], [3.337, 6.389, 23.62], [0.528, 7.735, 15.883], [9.339, 7.938, 17.826], [4.956, 3.0, 15.596], [8.23, 6.554, 18.62], [0.946, 4.268, 12.346], [7.153, 9.293, 14.323], [1.405, 8.404, 17.665], [1.474, 4.678, 18.316], [8.58, 4.032, 10.076], [9.716, 3.071, 12.272], [1.636, 9.824, 19.942], [2.167, 4.612, 15.388], [3.587, 10.024, 16.276], [9.547, 2.69, 19.297], [6.915, 6.249, 19.966], [2.069, 6.267, 16.188], [7.664, 2.91, 15.571], [9.954, 2.45, 16.73], [4.292, 3.051, 19.715], [8.316, 0.302, 13.468], [10.3, 10.228, 13.37], [3.651, 9.935, 14.359], [4.873, 5.818, 13.477]]}, "run_times": ["melt and quench of 2 cells with the learned potential PET-MAD, 64 runs (167 atoms): 2,151 to 11,276 s each on 4 vCPUs (AMD EPYC, Intel Xeon).", "r²SCAN relaxation, 127 runs (167 atoms): 520 to 3,984 s each on 16 vCPUs (AMD EPYC, Intel Xeon).", "HSE06 single point, 4 runs (167 atoms): 663 to 1,108 s each on 16 vCPUs (AMD EPYC, Intel Xeon)."]}